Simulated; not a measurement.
{"formula": "Si2Te3", "space_group": "P-31m", "property": "lattice thermal conductivity", "of": {"temperature_K": 300}, "method": {"name": "the phonons' Boltzmann equation with three-phonon, four-phonon and isotope scattering but none by electrons, and wave-like tunnelling between branches, on forces from r²SCAN+rVV10", "program": "The DFT code, phono3py 4.13 and FourPhonon 1.3, with our own scripts for the force constants", "known_error": "In our test on six metals, against the lattice's part in published calculations that have the electrons' scattering, three came within 15% and three were about 2 to 4 times too high, and four carbides and nitrides that we checked for their high values were 4 to 9 times too high."}, "notes": ["The conductivity is a mean over directions, for the perfect lattice as it is at 0 K, whether or not that survives to this temperature.", "The force constants were fitted to the forces in 96 randomly displaced supercells, without the long-range forces of Born charges, which need a gap.", "Across weak bonds the value is the least sure: in three layered crystals, other random supercells moved it by 11 to 24%, and the ratio of the best direction to the worst by up to 37%.", "The strongest bonds set the cubic forces' share, which says little of a loosely held atom.", "The carriers' medians are weighted by the heat that each mode carries, and that of the free path needn't be the product of the other two. These medians follow whichever modes still carry the heat, so more scattering can raise them.", "The carriers' speed along a direction is only its part that way, and the figures that name no direction are of the mean.", "Branches are counted from the lowest at each wavevector.", "The phonons' mesh has 1,089 wavevectors, and a listed mode's share of the heat is that of all its equivalent wavevectors together. The modes nearest Γ also stand for the longer waves that the mesh misses, so their shares, and those of the lowest frequencies, depend on the mesh.", "Tunnelling between branches is in the conductivity, and is left out of the shares of the heat and of the medians.", "The grains' walls are taken to scatter every phonon. The values by axis within one grain have the bulk crystal's tunnelling.", "The heat capacity and the diffusivity too are the vibrations' alone.", "The supercells' electrons are smeared by 0.2 eV, which weakens any anomaly that comes from the Fermi surface.", "Wavevectors q are in the reciprocal axes of the conventional cell.", "The values leave out spin–orbit coupling."], "caution": "Some of these results are doubtful; see the notes after them.", "structure": {"cell": {"a": 6.781, "c": 7.106}, "sites": [["Si", "2c", "1/3", "2/3", 0], ["Si", "2e", 0, 0, 0.1609], ["Te", "6k", 0.3569, 0, 0.744]], "relaxed_in": "r²SCAN+rVV10", "starting_structure": "a calculated one from the Alexandria database"}, "values": {"conductivity_W_per_m_K": 3.4, "conductivity_by_axis_W_per_m_K": {"a": 4.5, "b": 4.5, "c": 0.99}, "isotopically_pure_conductivity_W_per_m_K": 3.4, "conductivity_in_100_nm_grains_W_per_m_K": 2.2, "conductivity_by_axis_within_one_100_nm_grain_W_per_m_K": {"a": 3.0, "b": 3.0, "c": 0.59}, "frequency_below_which_heat_is_carried_in_100_nm_grains_cm-1": {"50%": 41, "90%": 72}, "percent_of_heat_by_the_lowest_three_branches_in_100_nm_grains": 81, "lattice_thermal_diffusivity_mm2_per_s": 2.4, "isochoric_heat_capacity_MJ_per_m3_K": 1.37, "heat_carriers": {"median_free_path_nm": 48, "median_speed_km_per_s": 2.0, "median_lifetime_ps": 19, "percent_of_heat_capacity_that_carries_half_the_heat": 1.6}, "heat_carriers_along_the_best_direction": {"median_speed_km_per_s": 1.7, "median_lifetime_ps": 18, "percent_of_heat_capacity_that_carries_half_the_heat": 0.99}, "heat_carriers_along_the_worst_direction": {"median_speed_km_per_s": 1.1, "median_lifetime_ps": 34, "percent_of_heat_capacity_that_carries_half_the_heat": 0.3}, "frequency_below_which_heat_is_carried_cm-1": {"50%": 37, "90%": 65}, "percent_of_heat_by_frequency_cm-1": {"0 to 20": 14, "20 to 30": 25, "30 to 40": 18, "40 to 50": 15, "50 to 60": 14, "60 to 70": 7, "70 to 80": 2, "over 80": 5}, "percent_of_heat_by_branch": {"1": 27, "2": 25, "3": 34, "4": 4, "5": 1, "6": 2, "7 to 30": 6}, "modes_that_carry_the_most_heat": [{"branch": 3, "at": "q = (1/11, 0, 1/9)", "equivalent_wavevectors": 12, "frequency_cm-1": 23, "speed_km_per_s": 3.7, "lifetime_ps": 45, "percent_of_heat": 5.0}, {"branch": 3, "at": "q = (1/11, 0, 0)", "equivalent_wavevectors": 6, "frequency_cm-1": 21, "speed_km_per_s": 4.0, "lifetime_ps": 54, "percent_of_heat": 3.8}, {"branch": 2, "at": "q = (1/11, 0, 1/9)", "equivalent_wavevectors": 12, "frequency_cm-1": 13, "speed_km_per_s": 1.9, "lifetime_ps": 70, "percent_of_heat": 2.2}, {"branch": 1, "at": "q = (1/11, 0, 1/9)", "equivalent_wavevectors": 12, "frequency_cm-1": 13, "speed_km_per_s": 1.8, "lifetime_ps": 70, "percent_of_heat": 2.0}, {"branch": 2, "at": "q = (1/11, 0, 0)", "equivalent_wavevectors": 6, "frequency_cm-1": 12, "speed_km_per_s": 2.4, "lifetime_ps": 72, "percent_of_heat": 1.9}, {"branch": 3, "at": "q = (2/11, 0, 1/9)", "equivalent_wavevectors": 12, "frequency_cm-1": 41, "speed_km_per_s": 3.5, "lifetime_ps": 20, "percent_of_heat": 1.4}, {"branch": 1, "at": "q = (1/11, 0, 2/9)", "equivalent_wavevectors": 12, "frequency_cm-1": 16, "speed_km_per_s": 2.1, "lifetime_ps": 44, "percent_of_heat": 1.3}, {"branch": 3, "at": "q = (0, 0, 1/9)", "equivalent_wavevectors": 2, "frequency_cm-1": 13, "speed_km_per_s": 2.5, "lifetime_ps": 120, "percent_of_heat": 1.2}], "heat_capacity_weighted_anharmonic_linewidth_percent_of_frequency": 3.0, "cubic_forces_at_classical_thermal_displacements_percent_of_harmonic": 19, "four_phonon_percent_of_heat_carrying_phonons_scattering": 5, "tunnelling_percent_of_conductivity": 5}, "ground_state": {"method": "r²SCAN+rVV10", "program": "dft", "energy_above_hull_meV_per_atom": 97, "magnetic_order": "none"}, "notes_on_the_results": {"notes": ["Its phonons live so long that scattering by electrons, which is left out, may well dominate. So the conductivity may be several times too high, and fall too fast with temperature.", "In r²SCAN+rVV10 the crystal has no gap, or one of under 0.1 eV. Heat that electrons carry, which is most of a good metal's, is left out, and so is their scattering of phonons. In our test, InAs, InSb and black phosphorus, whose calculated gaps are under 0.1 eV, came within 13% of their measured conductivities. Cu, TiC and θ-TaN came within 15% of the lattice's part in published calculations that have that scattering, but W was 4 times as high. Al was about 2 to 3.5 times as high as published even without it. TiN, HfN, TaC and NbC, which were checked for their high values, were 4 to 9 times as high as published lattice parts.", "The conductivity would be 5% higher without four-phonon scattering, and 3% lower in the relaxation-time approximation.", "Our own correction for the longest sound waves, which phono3py's mesh samples poorly, gives 8% of the conductivity.", "Tunnelling isn't calculated again for the mean values without four-phonon scattering, with one isotope of each element and in grains, but is held at 0.17 W/(m K).", "By the fitted force constants, the lowest optical mode at Γ is 70 cm⁻¹, moving the atoms mostly perpendicular to c, with 90% of its kinetic energy on Te; and the lowest mode of the waves that double the cell, at A, is 18 cm⁻¹, moving the atoms mostly perpendicular to c, with 87% of its kinetic energy on Te and 13% on Si. Under 40 cm⁻¹ the fit can be off by tens of cm⁻¹, and can hide a weak instability.", "A separate calculation of its harmonic spectrum, by frozen waves, found no imaginary mode at its own wavevectors.", "The remaining notes are on the crystal's structure and ground state.", "The crystal lies 97 meV per atom above another structure of this formula, one from our own calculations in space group P1."]}, "run_times": {"this_property": ["Drawing of randomly displaced supercells: 1 s on 4 vCPUs (Intel Xeon).", "r²SCAN+rVV10 single point, 100 runs: from 16 s (40 atoms, 16 k-points) to 76 s (50 atoms, 36 k-points) on 16 vCPUs (AMD EPYC), summing to 57 min.", "phono3py and FourPhonon, phonon Boltzmann transport with three-phonon scattering and randomly sampled four-phonon processes, after a fit of force constants to given forces (10 atoms, 1,089 three-phonon q-points): 6.2 min on 16 vCPUs (AMD EPYC).", "Together these used 17 vCPU-hours."]}}